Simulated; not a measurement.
{"formula": "Sb2S3", "space_group": "Pnma", "property": "the electronic and static permittivities, Born charges and optical vibrations at Γ", "method": {"name": "the dielectric response, starting from the crystal as relaxed in r²SCAN+D3", "program": "our DFT code", "run_in": "r²SCAN+D3", "as_run": ["Our DFT code calculated the response to a field and the vibrations at Γ by perturbation theory in r²SCAN+D3, for the relaxed crystal."], "by_quantity": ["birefringence: r²SCAN+D3, of the electrons alone, at long wavelengths; in size", "refractive index: r²SCAN+D3, of the electrons alone, at long wavelengths"], "in_general": "Perturbation theory gives the electronic permittivity and, except in most magnets, the Born charges. Where it can't take the ground state's functional, another stands in. Harmonic vibrations give the ions' part. Against measurements, r²SCAN's electronic permittivity was typically 5% off (HSE06's 2%), at worst 31% high or 66% low, and the top frequency 3%. Across 120 crystals, r²SCAN's static permittivity was typically 4% off below 20, and 21% above. Our DFT code gives the electrons' response and force constants. A repeat uses VASP. Our own scripts take slopes where runs give only forces or Berry phases, impose symmetry and sum rules, find the modes, and apply Gonze and Lee's formulas."}, "notes": ["Our DFT code calculated the response to a field and the vibrations at Γ by perturbation theory in r²SCAN+D3, for the relaxed crystal."], "structure": {"cell": {"a": 11.465, "b": 3.837, "c": 11.204}, "sites": [["Sb", "4c", 0.029, 0.25, 0.1733], ["Sb", "4c", 0.3526, 0.25, 0.9651], ["S", "4c", 0.0497, 0.25, 0.6222], ["S", "4c", 0.2045, 0.25, 0.3092], ["S", "4c", 0.3761, 0.25, 0.5609]], "relaxed_in": "r²SCAN+D3", "starting_structure": "a measured one from the Crystallography Open Database"}, "values": {"electronic_permittivity": 11.16, "static_permittivity": 68.1, "refractive_index": 3.341, "birefringence": 0.909, "lowest_optical_vibration_at_Γ_in_cm⁻¹": 24, "highest_vibration_at_Γ_without_the_longitudinal_shift_in_cm⁻¹": 346, "highest_vibration_at_Γ_with_the_longitudinal_shift_in_cm⁻¹": 347}, "notes_on_the_results": {"notes": ["Electronic permittivity ε∞, with the ions held: 7.73 along a, 13.62 along b and 12.13 along c, with a mean of 11.16. Well below the gap and above the vibrations, the mean gives a refractive index of 3.341, and the birefringence is 0.909.", "Born charges in e, as means over directions: Sb1 +4.42 (principal values +1.77, +5.19 and +6.31), Sb2 +4.48 (principal values +2.60, +4.05 and +6.80), S1 −3.06 (principal values −3.82, −3.77 and −1.58), S2 −2.75 (principal values −3.72, −3.42 and −1.12), S3 −3.09 (principal values −4.45, −3.57 and −1.26).", "Static permittivity, with the ions free and the cell held: 11.0 along a, 117 along b and 75.7 along c, with a mean of 68.1. Of the 56.9 that the ions add to the mean, 17.3 comes from the vibration at 47 cm⁻¹ (kinetic energy 90% Sb), 16.7 from that at 111 cm⁻¹ (72% S and 28% Sb) and 11.2 from that at 84 cm⁻¹ (62% Sb and 38% S). The lowest vibration that adds 0.1 or more is at 32 cm⁻¹ (73% Sb and 27% S), and adds 0.15. The polar vibrations' mean frequency, weighted by what each adds and taken over inverse squares, is 63 cm⁻¹.", "Optical vibrations at Γ, without the longitudinal shift, run from 24 to 346 cm⁻¹, and number 57. The lowest one's kinetic energy is 84% Sb and 16% S, and the highest one's 80% S and 20% Sb. With the field that a long polar wave brings, the highest frequency in any direction is 347 cm⁻¹."]}, "run_times": {"this_calculation": ["Our DFT code, r²SCAN+D3 DFPT Γ-point phonons, permittivity and Born charges with their ground state (20 atoms, 32 k-points, 160-point k-mesh for the field's response in a reduced basis): 15 min on 16 vCPUs (Intel Xeon).", "Our DFT code, r²SCAN+D3 DFPT Γ-point phonons with their ground state (20 atoms, 126 k-points): 32 min on 16 vCPUs (Intel Xeon).", "Together these used 12 vCPU-hours."]}}